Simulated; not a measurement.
{"formula": "AlRhO3", "space_group": "R-3c", "property": "random alloy", "of": {"alloy": "(Al1-xRhx)2O3", "x": 0.5}, "method": {"name": "r²SCAN on a special quasirandom cell of 120 atoms, at 0 K and without the entropy of mixing; the gap is HSE06's without spin–orbit coupling, self-consistent on one k-point, plus what a dense mesh adds in the end members, and with degenerate band edges averaged", "program": "The DFT code, and icet 4.0 for the arrangement", "known_error": "In our tests on 13 compounds of Ru, Rh or Os without moments, to which it gave under 2.3 eV, HSE06's gap was always wider than the measured one, by 0.35 eV on average."}, "notes": ["The distances are means over each shared site's 6 nearest atoms.", "The formation energy is relative to fcc Al, fcc Rh and O₂ molecules.", "Coordinates of k are in the reciprocal axes of the conventional cell."], "structure": {"cell": {"a": 4.959, "c": 13.506}, "sites": [[{"Al": 0.5, "Rh": 0.5}, "12c", 0, 0, 0.1504], ["O", "18e", 0.3051, 0, 0.25]], "relaxed_in": "r²SCAN", "starting_structure": "one between the relaxed Al2O3 and Rh2O3, both begun in the structure of Al2O3, which is a measured one from the Crystallography Open Database"}, "values": {"band_gap_eV": 3.34, "band_gap_with_spin_orbit_eV": 3.34, "gap_type": null, "bowing_at_this_x_eV": null, "end_members_gaps_in_this_structure_eV": {"Al2O3": 8.1, "Rh2O3": 2.53}, "mixing_energy_meV_per_atom": 54.7, "interaction_parameter_eV_per_shared_site": 0.547, "formation_energy_eV_per_atom": -2.043, "density_g_per_cm3": 6.16, "volume_Å3_per_atom": 9.59, "volume_above_vegards_law_percent": 0.9, "mean_nearest_neighbour_distances_Å": {"Al–O": 1.94, "Rh–O": 2.04}}, "ground_state": {"method": "r²SCAN", "program": "dft", "energy_above_hull_meV_per_atom": 77}, "notes_on_the_results": {"notes": ["The valence top has only 20% of its weight at Γ and the conduction bottom has only 11% of its weight near k = (0, 0.22, 0.27), unlike an end member's, so the gap counts as neither direct nor indirect. It may be narrower in a larger cell.", "The bowing has no value, since a band edge is unlike the end members'. Taken as they stand, the gaps would give 10.30 eV.", "That figure is of the gap from Γ to near k = (0, 0.22, 0.27), which is 9.18 eV in Al2O3 and 2.65 in Rh2O3.", "Among measured and predicted phases the hull is of AlRhO3 (P6_3/mmc), and lies 22 meV per atom below the end members in this structure, from which the mixing energy is taken.", "The structure is the supercell's average, in Al2O3's symmetry, and the atoms lie up to 0.17 Å from its sites. A learned potential took the relaxation's first steps, and DFT finished it.", "The crystal lies 77 meV per atom above another structure of this formula, one from our own calculations in space group P6_3/mmc. That structure has a formation energy of −2.119 eV per atom and 9.8 Å³ per atom, and is listed with 10 atoms in its primitive cell. On its own mesh of k-points, that structure's gap is 2.2 eV in r²SCAN."]}, "run_times": {"this_property": ["r²SCAN single point, 3 runs (10 atoms): from 3 s (100 k-points, spin-polarised) to 6 s (448 k-points) on 4 vCPUs, summing to 14 s.", "r²SCAN relaxation (10 atoms, 100 k-points, 5 steps): 5 s on 4 vCPUs (Intel Xeon 6975P-C).", "r²SCAN single point with band energies, 2 runs (10 atoms, 100 k-points): 2 s (bands at 3 k-points) and 6 s (bands at 101 k-points) on 4 vCPUs (Intel Xeon 6975P-C).", "The learned potential PET-MAD, first guess at the structure, which DFT may not use (10 atoms): 11 s on 4 vCPUs (AMD EPYC).", "r²SCAN single point, 4 runs (10 atoms): from 4 s (432 k-points) to 6 s (8×8×8 k-mesh) on 4 vCPUs (AMD EPYC), summing to 20 s.", "r²SCAN relaxation (10 atoms, 6×6×6 k-mesh, 6 steps): 8 s on 4 vCPUs (AMD EPYC).", "r²SCAN relaxation (120 atoms, 2×2×2 k-mesh, 5 steps): 56 s on 16 vCPUs (Intel Xeon).", "r²SCAN single point with band energies, 5 runs (10 atoms): from 3 s (12 k-points, bands at 3 k-points) to 9 s (6×6×6 k-mesh, bands at 162 k-points) on 4 vCPUs (AMD EPYC), summing to 24 s.", "r²SCAN single point with band energies (120 atoms, 1 k-point, bands at 4 k-points): 22 s on 16 vCPUs (Intel Xeon).", "The learned potential PET-MAD, relaxations of the shaken end members, with the choice of their supercell (120 atoms): 43 s on 4 vCPUs (Intel Xeon).", "HSE06 single point with band energies, 4 runs (10 atoms, bands at 3 k-points): from 5 s (4×4×4 k-mesh) to 13 s (12 k-points) on 16 vCPUs, summing to 35 s.", "icet and the learned potential PET-MAD, search for a special quasirandom structure, and its relaxation to start DFT from (120 atoms): 48 s on 4 vCPUs (Intel Xeon).", "r²SCAN+SOC single point with band energies, 2 runs (10 atoms, 12 k-points, bands at 3 k-points): 4 to 5 s each on 4 vCPUs (AMD EPYC).", "HSE06 single point with unfolded bands (120 atoms, 1 k-point, bands at 2 k-points): 14 min on 16 vCPUs (Intel Xeon).", "Together these used 4.4 vCPU-hours.", "Its runs, timed or not, include those on its pure end members."]}}